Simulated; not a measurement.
{"formula": "TaNbCS2", "space_group": "P3m1", "property": "orbital make-up of the electronic states", "method": {"name": "r²SCAN+rVV10, with Löwdin's projections of the states", "program": "our DFT code", "known_error": "In our tests on 61 crystals, our DFT code and VASP agreed within 0.05 eV on a centre and 1 point on a share nine times in ten, but another choice of orbitals often changes a share by 10 to 60% of itself, and typically moves a centre by 0.1 eV, or by 0.3 for an early metal's d and 0.7 for a metal's p."}, "notes": ["Our DFT code projects the states on free atoms' orbitals, made orthogonal by Löwdin's method, and our own script averages over energy, so counts and shares are approximate.", "A shell's centre is the mean energy of the middle 80% of its filled states, over all its element's atoms, and its marks are the means around their 10% and 90% points. Its count includes its share of the bonds, so a formally empty shell has one too.", "Energies are from the Fermi level, and states are counted down to −17 eV. A shell may have gaps between its marks, so its centre is a mean and needn't be a level. Weight in a distant band can pull a mark far out, and the centre too.", "Densities of states are of both spins, and are converged to about 5%, except beside narrow peaks and in dips. Those at the Fermi level are averaged over about 0.1 eV, so beside a steep edge they take in its tail.", "The rest of the states lies in shells that aren't named, such as most elements' outer s, or in no orbital, as between the atoms. Most metals' empty p shells aren't projected on, so their neighbours' counts and shares take in part of that weight.", "These states are calculated without spin–orbit coupling, which would split Ta 5d."], "values": {"filled_shells": {"Ta 5d": {"electrons_per_atom": 3.7, "centre_eV": null, "lower_mark_eV": null, "upper_mark_eV": -1.3}, "Nb 4d": {"electrons_per_atom": 4.0, "centre_eV": null, "lower_mark_eV": null, "upper_mark_eV": -1.1}, "C 2p": {"electrons_per_atom": 3.3, "centre_eV": -4.83, "lower_mark_eV": -6.6, "upper_mark_eV": -2.2}, "S 3p": {"electrons_per_atom": 4.4, "centre_eV": -3.52, "lower_mark_eV": -5.7, "upper_mark_eV": -1.6}}, "states_at_the_fermi_level_per_eV_per_atom": 0.28, "mean_states_per_eV_per_atom_in_ranges_from_the_fermi_level": {"−1.5 to 0 eV": 0.26, "−0.3 to 0 eV": 0.19, "0 to 0.3 eV": 0.31, "0 to 1.5 eV": 0.27}, "shares_at_the_fermi_level_percent": {"S 3p": 34, "Nb 4d": 30, "Ta 5d": 24, "C 2p": 9, "the rest": 3}, "states_at_the_fermi_level_per_eV_per_atom_of_its_element": {"Ta 5d": 0.34, "Nb 4d": 0.42, "C 2p": 0.12, "S 3p": 0.23}}, "structure": {"cell": {"a": 3.277, "c": 8.632}, "sites": [["Ta", "1a", 0, 0, 0], ["Nb", "1b", "1/3", "2/3", 0.2749], ["C", "1c", "2/3", "1/3", 0.1343], ["S", "1a", 0, 0, 0.4622], ["S", "1b", "1/3", "2/3", 0.8136]], "relaxed_in": "r²SCAN+rVV10", "starting_structure": "a calculated one from the Open Quantum Materials Database"}, "ground_state": {"method": "r²SCAN+rVV10", "program": "our DFT code", "energy_above_hull_meV_per_atom": 31, "magnetic_order": "none"}, "notes_on_the_results": {"notes": ["Part of Ta 5d lies far down, among the s bands, which pull its lower mark down to −10.7 eV, and can pull its centre too, which comes out at −4.56 eV, so neither is given as a value.", "Part of Nb 4d lies far down, among the s bands, which pull its lower mark down to −10.0 eV, and can pull its centre too, which comes out at −4.16 eV, so neither is given as a value.", "Within 1.5 eV of the Fermi level the density of states, per eV and atom and averaged over about 0.1 eV, is highest (0.35) at the lower end of that range. Within 1.5 eV of the Fermi level it is lowest (0.16) at −0.25 eV."]}, "run_times": {"this_property": ["Our DFT code, r²SCAN+rVV10 single point with density of states (5 atoms, 576 k-points, 4,232-point k-mesh for the density of states): 13 s on 16 vCPUs (AMD EPYC)."]}}